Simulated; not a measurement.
{"formula": "Li2RuTeO6", "space_group": "Pnn2", "property": "relaxed structure and formation energy", "method": {"name": "r²SCAN", "program": "dft", "known_error": "On oxides and halides in our tests, it missed measured formation enthalpies by 0.07 eV per atom and volumes by 1% on average. Its competing phases and elements may have used any of our builds. Put on one zero, their energies agreed within 0.13 meV per atom in nine of ten, but about one magnetic run in fifty ended in another state."}, "notes": ["A learned potential took the relaxation's first steps, and DFT finished it. No distortion of lower symmetry was looked for, except any that an order of spins or orbitals brings, so the crystal may be unstable against one.", "The values with spin–orbit coupling rest on a further run, with no atom moved and the spins started along c. All the others leave it out.", "The hull is built from a list of measured and predicted phases of these elements, in the same method. Most of those were relaxed by a learned potential and then loosely by DFT, which in a few left the potential's cell as it was.", "In our tests the cohesive energies of 22 transition metals missed by 0.4 eV per atom on average, and a compound carries its elements' errors in proportion.", "A label such as Li1 counts that element's sites, in the structure's order.", "The formation energy is relative to bcc Li, hcp Ru, trigonal Te and O₂ molecules.", "Our list of phases has no other structure of this formula, so none was compared.", "The magnetic orders were compared without spin–orbit coupling, which is strong on Ru, and can change which is lowest.", "r²SCAN can choose the wrong magnetic order, or give one to a crystal that really has none."], "caution": "Some of these results are doubtful; see the notes after them.", "structure": {"cell": {"a": 4.838, "b": 5.17, "c": 8.36}, "sites": [["Li", "2a", 0, 0, 0], ["Li", "2b", 0, 0.5, 0.3937], ["Ru", "2a", 0, 0, 0.6018], ["Te", "2b", 0, 0.5, 0.7886], ["O", "4c", 0.204, 0.3337, 0.6131], ["O", "4c", 0.2062, 0.8232, 0.7758], ["O", "4c", 0.2458, 0.3386, 0.9423]], "relaxed_in": "r²SCAN", "before_relaxation": {"source": "a calculated one from the Open Quantum Materials Database", "space_group": "Pnn2", "cell": {"a": 4.822, "b": 5.186, "c": 8.416}, "sites": [["Li", "2a", 0, 0, 0], ["Li", "2b", 0, 0.5, 0.4015], ["Ru", "2a", 0, 0, 0.6067], ["Te", "2b", 0, 0.5, 0.7941], ["O", "4c", 0.2071, 0.3316, 0.6168], ["O", "4c", 0.2097, 0.8262, 0.781], ["O", "4c", 0.2483, 0.332, 0.9482]]}}, "values": {"formation_energy_eV_per_atom": -1.515, "energy_above_hull_meV_per_atom": 19, "cohesive_energy_eV_per_atom": 4.39, "band_gap_eV": 0.29, "gap_is_direct": false, "least_direct_gap_eV": 0.4, "density_g_per_cm3": 5.38, "volume_Å3_per_atom": 10.46, "magnetic_order": "ferromagnetic", "kind_of_order_is_decided_in_this_method": false, "net_moment_μB_per_formula_unit": 2.0, "formation_energy_with_spin_orbit_eV_per_atom": -1.508, "band_gap_with_spin_orbit_eV": 0.29, "dimensions_of_bonding": 3, "is_polar": true, "nearest_neighbours_Å": {"Li–O": 1.92, "Te–O": 1.94, "Ru–O": 1.99}, "neighbours": {"Li1": "6 O (2 at 1.92, 2 at 2.17 and 2 at 2.31 Å, the nearest two 121° apart) [LiO₆ octahedron, uneven bonds, angles 72 to 121°]", "Li2": "6 O (2 at 1.96, 2 at 2.18 and 2 at 2.25 Å) [LiO₆ octahedron, uneven bonds, angles 71 to 119°]", "Ru": "6 O (4 at 1.99 and 2 at 2.00 Å) [RuO₆ octahedron, angles 79 to 97°]", "Te": "6 O (2 at 1.94, 2 at 1.95 and 2 at 1.97 Å) [TeO₆ octahedron, angles 81 to 97°]", "O1 and O2": "2 Li (1 at 1.92 to 1.96 and 1 at 2.25 to 2.31 Å), 1 Te at 1.95 to 1.97 Å and 1 Ru at 1.99 Å", "O3": "1 Te at 1.94 Å, 1 Ru at 2.00 Å and 2 Li at 2.17 and 2.18 Å"}, "shortest_distances_of_other_pairs_Å": {"Li–Li": 2.58, "Li–Ru": 3.12}, "lowest_mixture_of_other_formulas": [{"formula": "Li2TeO4", "space_group": "P4_122", "share_of_atoms": 0.7, "formation_energy_eV_per_atom": -1.68, "structure_is_from": "the Materials Project"}, {"formula": "RuO2", "space_group": "P4_2/mnm", "share_of_atoms": 0.3, "formation_energy_eV_per_atom": -1.193, "structure_is_from": "the Materials Project"}], "energy_above_that_mixture_meV_per_atom": 19}, "notes_on_the_results": {"notes": ["Through its 6 O, Li1 shares faces with 2 Li, edges with 1 Ru and 2 Te, and corners with 4 Ru and 2 Te. Through its 6 O, Li2 shares faces with 2 Li, edges with 2 Ru and 1 Te, and corners with 2 Ru and 4 Te. Through its 6 O, Ru shares edges with 3 Li and 2 Te, and corners with 6 Li and 2 Te. Through its 6 O, Te shares edges with 3 Li and 2 Ru, and corners with 6 Li and 2 Ru.", "The magnetic order is undecided, since an order that lay near or below parallel spins in rougher runs has no final run on this structure.", "A distortion to a lower symmetry strains the crystal by up to 0.8% and shifts atoms by up to 0.06 Å, which is averaged out in the structure that is given. Before that averaging, Ru has 6 O at 1.95 to 2.03 Å.", "The band gap is indirect, from a point near k = (0.01, 0.18, 0.22) to the zone-boundary point k = (0.5, 0, 0). Both edges of the gap belong to the minority spin. The least direct gap within one spin lies at a point near k = (0, 0.14, 0). Here k is in the reciprocal axes of the conventional cell.", "Spin–orbit coupling changes the gap by at most a third, and on average narrows the direct gaps by under a third of the least one, so the bands are taken not to be inverted by it.", "Without a U, the gap in r²SCAN of a compound with moments on an open d shell can be several times too narrow."]}, "run_times": {"relaxation_and_ground_state": ["The learned potential PET-MAD, first guess at the structure, which DFT may not use (20 atoms): 14 s on 4 vCPUs (AMD EPYC).", "r²SCAN single point, 2 runs (20 atoms): 27 s (144 k-points, light settings) and 34 s (48 k-points, spin-polarised) on 4 vCPUs (Intel Xeon).", "r²SCAN single point, 19 runs (spin-polarised): from 15 s (20 atoms, 150 k-points, light settings) to 3.0 min (80 atoms, 40 k-points, light settings) on 16 vCPUs, summing to 14 min.", "r²SCAN relaxation, 5 runs (spin-polarised): from 62 s (20 atoms, 180 k-points, 8 steps) to 4.5 min (40 atoms, 108 k-points, 6 steps) on 16 vCPUs (Intel Xeon), summing to 13 min.", "r²SCAN single point with band energies, 4 runs (20 atoms, spin-polarised): from 16 s (60 k-points, bands at 22 k-points) to 75 s (196 k-points, bands at 202 k-points) on 16 vCPUs (Intel Xeon), summing to 2.7 min.", "r²SCAN+SOC single point with band energies, 2 runs (20 atoms, 60 k-points): 40 s (with a search for the band edges over many further k-points) and 95 s (bands at 22 k-points) on 16 vCPUs (Intel Xeon).", "Together these used 8.8 vCPU-hours."]}}